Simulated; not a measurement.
{"title": "The binding of Ti–P pairs in Cu", "host": {"structure": "face-centred cubic", "space_group": "Fm-3m (225)", "sites_in_the_supercell": 108, "its_shortest_side_Å": 10.7}, "method": "Plane-wave PAW DFT in VASP 6.6.1, at 0 K and with no zero-point energy, in one periodic supercell of the ideal crystal. The learned potential PET-MAD proposed starts, and r²SCAN relaxed them. PBEsol and RPBE are single points on those structures, scaled to each one's own volume, and might themselves prefer others. All three share r²SCAN's corrections for a denser k-mesh and for elastic images. Relaxations were at a fixed lattice, at 420 eV on a 2×2×2 shifted mesh. The pairs' began shaken, and any symmetry that they nearly ended with was then made exact. The guests' values are from final single points at 500 eV, on a 4×4×4 shifted mesh, with Gaussian smearing of 0.2 eV extrapolated to none. The denser mesh is 6×6×6 shifted, with r²SCAN's density held, so VASP warns of its stress and forces, which aren't used. The potential relaxed 16 placings of the pair, and r²SCAN 3 of those: the nearest few, and the potential's lowest. So a lower form, or a bound one further apart, can have been missed. Sites are compared without the correction for images, with a replaced atom going to the bulk. Alone, Ti was relaxed with spin. No lone moment over 0.15 μB lasted, and the pairs ran without spin. A run with spin began with a few cycles of PBEsol+U, which aren't meant to converge, so that its moments started full. No value has a U.", "definitions": "A binding energy is the total energy of the two lone guests' cells, less that of the pair's cell and the perfect one, so it's positive where they attract. It's corrected for each cell's elastic energy with its periodic images, by point dipoles in an anisotropic continuum, from r²SCAN's stresses and stiffness in all three methods. Each guest is on the site that r²SCAN found lowest for it alone, of those listed as tried, and may shift in a pair. Only the lowest place of each sort is given, and another, such as a second kind of void, can lie within 0.03 eV. The host lacks only the atoms that the guests replace. No further vacancy, antisite or third guest takes part, and nothing precipitates, though any of those may lie far lower. Spins are collinear, with no spin–orbit coupling. A relaxation volume is that by which the free crystal would swell, and a moment is that in the atom's own sphere. A guest's neighbours are the host's atoms up to 0.35 Å beyond its nearest. A lone guest's offset of under 0.1 Å from its site may only be left from a shaken start.", "lab_check": "Pairs of two substitutional guests narrowly missed one of our marks against measurements. For five first-neighbour pairs of In in Cu and Ag, measured by perturbed angular correlation (tabulated by Baumvol et al., Phys. Rev. B 22, 5115), r²SCAN's mean error is 0.032 eV, or 29% of their mean binding, where the mark was 30%. But its mean error in their differences is 78% of the mean difference, where the mark was 70%. The sign is right in those five, and in five of six others of In in Ag (measured by Sternik and Królas). The sixth, In–Mn, attracts in the lab, while r²SCAN finds next to no binding. No other host, and no non-metal guest, was checked.", "known_errors": "The cell's size is probably the largest error. Going from 108 to 256 atoms moved r²SCAN's binding energy of the closest pair by 0.004 eV (2%) for Al–Al in Cu and 0.005 (10%) for Cu–Cu in Al, but by 0.08 (48%) for Ti–O in Al, whose greatest fell by 0.06 (60%). So one of under about 0.1 eV may be the cell's, even where the methods agree. Relaxing at the coarser settings can leave 0.02 eV, which is 20% of a weak binding of 0.1 eV. In five cases, denser meshes moved r²SCAN's by up to 0.024 eV (at most 14% of a case's largest), and the other two methods', with the shared correction, by up to 0.04 (at most 42%). In two, a higher cutoff with harder datasets moved them by up to 0.008 eV (5%). Those tests moved a lone guest's relaxation volume by up to 1.3 Å³ (20%). A harder search with the same potential, from another seed, found no lower pair in 6 of 6 cases. All these tests were in Al or Cu, but for one of the self-consistent mesh in Mo. Halving the smearing moves a binding energy by 0.005 eV on average (5% of a weak one), and by up to 0.025. No second code has repeated these values.", "host's_volume_per_atom_Å³": {"r²SCAN": 11.39, "PBEsol": 11.31, "RPBE": 12.41}, "lone_guests_in_r²SCAN": {"Ti": {"site": "in place of Cu", "neighbours_Å": "12 Cu at 2.57", "off_its_site_Å": 0.0, "Bader_charge": 1.39, "moment_μB": 0.0, "relaxation_volume_Å³": 5.2, "principal_elastic_dipoles_eV": [5.3, 5.3, 5.3]}, "P": {"site": "in place of Cu", "other_sites_tried_eV_above_it": {"between the sites": 2.35}, "neighbours_Å": "12 Cu at 2.53", "off_its_site_Å": 0.0, "Bader_charge": -0.57, "relaxation_volume_Å³": 1.1, "principal_elastic_dipoles_eV": [1.2, 1.2, 1.2]}}, "pairs": [{"distance_Å": 2.52, "binding_energy_eV": {"r²SCAN": 0.303, "PBEsol": 0.27, "RPBE": 0.32}, "of_which_the_corrections_eV": {"for_images": 0.005, "to_the_densest_mesh": -0.019}, "r²SCAN": {"their_sites'_distance_Å": 2.53, "shared_neighbours": 4, "change_in_relaxation_volume_Å³": 0.2, "host's_largest_move_Å": 0.09, "Ti": {"neighbours_Å": "2 Cu at 2.57, 4 Cu at 2.58, 4 Cu at 2.60, 1 Cu at 2.62", "off_its_site_Å": 0.08, "Bader_charge": 1.39}, "P": {"neighbours_Å": "1 Cu at 2.44, 2 Cu at 2.50, 4 Cu at 2.51, 4 Cu at 2.63", "off_its_site_Å": 0.07, "Bader_charge": -0.69}}}, {"distance_Å": 3.57, "binding_energy_eV": {"r²SCAN": -0.096, "PBEsol": -0.087, "RPBE": -0.05}, "of_which_the_corrections_eV": {"for_images": 0.003, "to_the_densest_mesh": -0.005}, "r²SCAN": {"their_sites'_distance_Å": 3.57, "shared_neighbours": 4, "change_in_relaxation_volume_Å³": 0.2, "host's_largest_move_Å": 0.05, "Ti": {"neighbours_Å": "4 Cu at 2.56, 4 Cu at 2.57, 4 Cu at 2.59", "off_its_site_Å": 0.02, "Bader_charge": 1.38}, "P": {"neighbours_Å": "4 Cu at 2.51, 8 Cu at 2.55", "off_its_site_Å": 0.03, "Bader_charge": -0.56}}}, {"distance_Å": 4.45, "binding_energy_eV": {"r²SCAN": 0.018, "PBEsol": 0.016, "RPBE": 0.039}, "of_which_the_corrections_eV": {"for_images": 0.003, "to_the_densest_mesh": -0.012}, "r²SCAN": {"their_sites'_distance_Å": 4.37, "shared_neighbours": 2, "change_in_relaxation_volume_Å³": 0.1, "host's_largest_move_Å": 0.05, "Ti": {"neighbours_Å": "1 Cu at 2.55, 2 Cu at 2.56, 6 Cu at 2.57, 3 Cu at 2.59", "off_its_site_Å": 0.03, "Bader_charge": 1.39}, "P": {"neighbours_Å": "3 Cu at 2.50, 2 Cu at 2.51, 2 Cu at 2.53, 5 Cu at 2.55", "off_its_site_Å": 0.05, "Bader_charge": -0.57}}}], "greatest_binding_energy_of_these_eV": {"r²SCAN": 0.303, "PBEsol": 0.27, "RPBE": 0.32}, "the_methods'_agreement": {"the_closest_form": "attracts in r²SCAN, PBEsol and RPBE", "each_method's_lowest_form": "attracts in r²SCAN, PBEsol and RPBE", "methods_that_prefer_another_form_than_r²SCAN's_by_over_0.02_eV": "none"}, "pairing_constant": {"about": "The number of pairs over the product of the lone guests' numbers, all three counted per host atom, in a dilute solution at equilibrium. It's summed over the listed forms that bind, each by its number of orientations, and has no vibrational or magnetic entropy, so it's good only to an order of magnitude at best. It's less sure where a lone guest rattles on its site, as F does in Cu, whose 24 orientations could as well count as one. The guests may not move fast enough to reach it.", "log10_at_100_°C": {"r²SCAN": 5.2, "PBEsol": 4.7, "RPBE": 5.4}, "log10_at_400_°C": {"r²SCAN": 3.4, "PBEsol": 3.1, "RPBE": 3.5}}, "atoms_near_r²SCAN's_lowest_pair_Å": "Ti 0.00 0.00 0.00; P 1.78 -1.78 0.00; Cu 3.51 -3.51 0.00; Cu 3.49 0.05 0.00; Cu -0.05 -3.49 0.00; Cu 1.74 -3.53 1.80; Cu 1.74 -3.53 -1.80; Cu 3.53 -1.74 1.80; Cu 3.53 -1.74 -1.80; Cu 1.76 1.88 0.00; Cu -1.88 -1.76 0.00; Cu 1.77 0.08 1.87; Cu 1.77 0.08 -1.87; Cu -0.08 -1.77 1.87; Cu -0.08 -1.77 -1.87; Cu -1.86 0.05 1.81; Cu -0.05 1.86 1.81; Cu -1.86 0.05 -1.81; Cu -0.05 1.86 -1.81; Cu -1.86 1.86 0.00", "run_times": ["a reference's energy against its size, by r²SCAN in VASP (1 atoms): 138 s on 32 vCPUs (AMD EPYC).", "a reference's energy against its size, by PBEsol in VASP (1 atoms): 50 s on 32 vCPUs (AMD EPYC).", "a reference's energy against its size, by RPBE in VASP (1 atoms): 55 s on 32 vCPUs (AMD EPYC).", "a relaxation by r²SCAN at the quick settings, in VASP, 12 runs (108 to 109 atoms): 539 to 5,994 s each on 32 vCPUs (AMD EPYC, Intel Xeon).", "the strained host, for its stiffness, by r²SCAN in VASP, 6 runs (1 atoms): 391 to 592 s each on 32 vCPUs (AMD EPYC).", "tests of the perfect cell for a distortion and a moment, by r²SCAN in VASP (108 atoms): 4,659 s on 32 vCPUs (AMD EPYC).", "a single point by r²SCAN at the final settings, and on a denser mesh with its density held, in VASP, 8 runs (108 to 109 atoms): 1,331 to 11,714 s each on 32 vCPUs (AMD EPYC, Intel Xeon).", "a search with the learned potential PET-MAD, 5 runs: 32 to 179 s each on 8 vCPUs (AMD EPYC, Intel Xeon).", "a single point by PBEsol at the final settings, in VASP, 6 runs (108 atoms): 366 to 2,754 s each on 32 vCPUs (AMD EPYC, Intel Xeon).", "a single point by RPBE at the final settings, in VASP, 6 runs (108 atoms): 449 to 2,818 s each on 32 vCPUs (AMD EPYC, Intel Xeon)."]}